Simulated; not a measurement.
{"formula": "AgZn2AlS4", "space_group": "I-42m", "property": "phonon spectrum", "method": {"name": "harmonic phonons by finite displacements in r²SCAN", "program": "The DFT code for the forces and phonopy 4.13 for the interpolation, with our own scripts for the force constants and sums", "known_error": "In our tests of r²SCAN on insulators without moments, the highest optical frequency at Γ, without any longitudinal shift, was typically 1.3% from the measured one (91 crystals) and the entropy at 298 K 1.2% (62), with nine in ten within about 6 and 4%, but one soft polar mode was 30% too low."}, "notes": ["The force constants are from frozen waves at 4 distinct wavevectors, on a superlattice that is at least 11 Å across.", "The LO–TO splitting is from Born charges and ε∞ found by perturbation theory with r²SCAN.", "The optical frequencies at Γ are without the shift of the longitudinal modes.", "The sums over the modes are given whether or not the crystal survives to each temperature, and leave out anharmonicity and thermal expansion.", "An instability between the calculated wavevectors could be missed, as could a weak one to a uniform strain.", "The Debye temperature is that of a Debye spectrum with the same mean frequency, and can lie far from the usual one, which rests on the sound waves.", "The dispersion's lines are in the reciprocal axes of the conventional cell, and run from Γ up to the wave that doubles the primitive cell. A point with * is interpolated, which is least sure for the lowest branches, and can make a real mode imaginary. At ζ = 0 the longitudinal modes have their shift for that direction.", "Wavevectors q are in the reciprocal axes of the conventional cell.", "The remaining notes are on the crystal's structure and ground state.", "r²SCAN puts Cu's and Ag's filled d levels too high, so such a compound's gap is typically 0.6 to 1.1 eV too narrow, and can close."], "structure": {"cell": {"a": 5.538, "c": 10.63}, "sites": [["Ag", "2a", 0, 0, 0], ["Zn", "4d", 0, 0.5, 0.25], ["Al", "2b", 0, 0, 0.5], ["S", "8i", 0.2292, 0.2292, 0.3711]], "relaxed_in": "r²SCAN", "starting_structure": "a calculated one from the Alexandria database"}, "values": {"has_imaginary_modes": false, "highest_frequency_cm-1": 483, "optical_frequencies_at_gamma_cm-1": [58, 58, 77, 95, 133, 133, 182, 182, 231, 257, 270, 270, 277, 290, 295, 295, 313, 358, 431, 431, 447], "highest_longitudinal_frequency_at_gamma_cm-1": 483, "frequencies_at_zone_boundary_cm-1": {"q = (0, 0, 1)": [49, 49, 61, 75, 75, 85, 112, 112, 141, 193, 200, 200, 260, 263, 263, 284, 291, 295, 295, 313, 365, 438, 438, 481], "q = (1/2, 1/2, 0)": [49, 49, 55, 65, 75, 78, 112, 113, 159, 181, 197, 228, 248, 253, 262, 273, 277, 290, 316, 319, 364, 439, 442, 457], "q = (1/2, 0, 1/2)": [50, 54, 60, 81, 92, 100, 108, 115, 137, 186, 196, 215, 248, 257, 266, 269, 288, 297, 315, 323, 358, 441, 444, 460]}, "dispersion_cm-1": {"(ζ, 0, 0)": {"ζ = 0": [0, 0, 0, 58, 58, 77, 95, 133, 134, 182, 191, 231, 257, 270, 270, 277, 290, 295, 313, 321, 358, 431, 447, 463], "ζ = 1/4*": [38, 40, 57, 65, 74, 85, 94, 127, 128, 184, 191, 229, 250, 264, 271, 272, 289, 296, 314, 325, 357, 437, 445, 460], "ζ = 1/2*": [48, 58, 59, 81, 94, 104, 110, 110, 131, 190, 193, 214, 249, 258, 267, 269, 286, 298, 310, 327, 358, 441, 451, 453], "ζ = 3/4*": [50, 54, 61, 83, 87, 88, 105, 115, 145, 196, 196, 199, 253, 260, 269, 276, 284, 298, 303, 319, 362, 439, 444, 469], "ζ = 1": [49, 49, 61, 75, 75, 85, 112, 112, 141, 193, 200, 200, 260, 263, 263, 284, 291, 295, 295, 313, 365, 438, 438, 481]}, "(ζ, ζ, 0)": {"ζ = 0": [0, 0, 0, 58, 58, 77, 95, 133, 134, 182, 191, 231, 257, 270, 270, 277, 290, 295, 313, 321, 358, 431, 447, 463], "ζ = 1/8*": [25, 32, 49, 59, 66, 81, 94, 128, 133, 183, 190, 231, 253, 265, 272, 274, 289, 295, 315, 323, 357, 433, 446, 461], "ζ = 1/4*": [43, 52, 58, 59, 91, 92, 106, 112, 130, 187, 188, 230, 251, 255, 268, 274, 285, 294, 316, 324, 358, 437, 446, 457], "ζ = 3/8*": [48, 54, 56, 64, 82, 88, 105, 117, 145, 184, 194, 229, 249, 253, 263, 276, 277, 291, 317, 321, 362, 440, 442, 456], "ζ = 1/2": [49, 49, 55, 65, 75, 78, 112, 113, 159, 181, 197, 228, 248, 253, 262, 273, 277, 290, 316, 319, 364, 439, 442, 457]}, "(0, 0, ζ)": {"ζ = 0": [0, 0, 0, 58, 58, 77, 95, 133, 133, 182, 182, 244, 270, 270, 277, 278, 290, 295, 295, 313, 358, 431, 431, 483], "ζ = 1/4*": [21, 21, 38, 60, 60, 79, 94, 129, 129, 185, 185, 239, 269, 269, 271, 283, 289, 295, 295, 313, 359, 432, 432, 483], "ζ = 1/2*": [38, 38, 59, 64, 64, 90, 96, 122, 122, 192, 192, 224, 265, 267, 267, 286, 288, 295, 295, 313, 362, 435, 435, 482], "ζ = 3/4*": [46, 46, 61, 71, 71, 87, 115, 115, 125, 197, 197, 205, 261, 264, 264, 284, 290, 295, 295, 313, 365, 437, 437, 482], "ζ = 1": [49, 49, 61, 75, 75, 85, 112, 112, 141, 193, 200, 200, 260, 263, 263, 284, 291, 295, 295, 313, 365, 438, 438, 481]}}, "density_of_states": {"bin_width_cm-1": 25, "percent_of_modes": [0, 5, 10, 10, 8, 3, 1, 8, 3, 3, 13, 10, 8, 0, 4, 0, 0, 8, 4, 0]}, "mean_frequency_cm-1": 222, "mean_frequency_by_element_cm-1": {"Ag": 77, "Zn": 142, "Al": 334, "S": 270}, "debye_temperature_of_the_mean_frequency_K": 426, "widest_gap_cm-1": 66, "branch_groups": [{"branches": 9, "range_cm-1": [0, 159], "kinetic_energy_percent": {"Zn": 48, "Ag": 30, "S": 18}}, {"branches": 11, "range_cm-1": [181, 327], "kinetic_energy_percent": {"S": 74, "Zn": 15}}, {"branches": 1, "range_cm-1": [357, 365], "kinetic_energy_percent": {"S": 97}}, {"branches": 3, "range_cm-1": [431, 483], "kinetic_energy_percent": {"Al": 58, "S": 42}}], "zero_point_energy_meV_per_atom": 41.3, "vibrational_free_energy_meV_per_atom": {"50 K": 41, "100 K": 37, "200 K": 20, "298 K": -6, "600 K": -128, "1000 K": -349}, "vibrational_entropy_J_per_K_mol_atoms": {"50 K": 3.9, "100 K": 10.3, "200 K": 21.6, "298 K": 30.0, "600 K": 46.4, "1000 K": 58.9}, "isochoric_heat_capacity_J_per_K_mol_atoms": {"50 K": 6.4, "100 K": 12.7, "200 K": 19.6, "298 K": 22.2, "600 K": 24.2, "1000 K": 24.7}, "isochoric_specific_heat_at_298_K_J_per_g_K": 0.451, "mean_on_site_force_constant_N_per_m": {"Ag": 56, "Zn": 101, "Al": 209, "S": 156}, "rms_displacement_along_one_axis_at_298_K_Å": {"Ag": 0.143, "Zn": 0.11, "Al": 0.092, "S": 0.097}, "rms_displacement_along_one_axis_at_0_K_Å": {"Ag": 0.051, "Zn": 0.049, "Al": 0.051, "S": 0.051}, "rms_displacement_by_axis_at_298_K_Å": {"Ag": {"c": 0.147, "perpendicular to c": 0.142}, "Zn": {"c": 0.112, "perpendicular to c": 0.108}, "Al": {"c": 0.089, "perpendicular to c": 0.094}, "S": {"c": 0.099, "perpendicular to c": 0.096}}}, "ground_state": {"method": "r²SCAN", "program": "dft", "energy_above_hull_meV_per_atom": 13, "magnetic_order": "none"}, "notes_on_the_results": {"notes": ["The zone's boundary is listed only where a wave doubles the cell. The softest mode there has 80% of its kinetic energy on Ag and 13% on S, and moves the atoms mostly perpendicular to c. Ag moves furthest."]}, "run_times": {"this_property": ["r²SCAN single point, 11 runs (8 atoms, 128 k-points): 10 to 23 s each on 4 vCPUs (AMD EPYC), summing to 3.5 min.", "r²SCAN single point, 24 runs (16 atoms, 64 k-points): 9 to 15 s each on 16 vCPUs (AMD EPYC), summing to 4.7 min.", "r²SCAN DFPT permittivity and Born charges with their ground state (8 atoms, 5×5×5 k-mesh, further k-points of its own for the field's response): 10 s on 16 vCPUs (AMD EPYC).", "phonopy, phonon spectrum and thermal properties from given force constants (8 atoms): 2 s on 4 vCPUs (AMD EPYC).", "phonopy, phonon density of states from given force constants (8 atoms): 2 s on 4 vCPUs (AMD EPYC).", "phonopy, phonon dispersion from given force constants (8 atoms): 2 s on 4 vCPUs (AMD EPYC).", "Together these used 92 vCPU-minutes."]}}